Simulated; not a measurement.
{"formula": "Mg12In3Al", "space_group": "P4/mmm", "property": "relaxed structure and formation energy", "method": {"name": "r²SCAN", "program": "dft", "known_error": "On alloys and other crystals with few anions or none in our tests, it missed measured formation enthalpies by 0.05 eV per atom and volumes by 1.5% on average. Its competing phases and elements may have used any of our builds. Put on one zero, their energies agreed within 0.13 meV per atom in nine of ten, but about one magnetic run in fifty ended in another state."}, "notes": ["A learned potential took the relaxation's first steps, and DFT finished it. No distortion of lower symmetry was looked for, except any that an order of spins or orbitals brings, so the crystal may be unstable against one.", "The hull is built from a list of measured and predicted phases of these elements, in the same method. Most of those were relaxed by a learned potential and then loosely by DFT, which in a few left the potential's cell as it was.", "The states at the Fermi level are averaged over about 0.1 eV.", "A label such as Mg1 counts that element's sites, in the structure's order.", "The formation energy is relative to hcp Mg, tetragonal In and fcc Al.", "Our list of phases has no other structure of this formula, so none was compared."], "values": {"formation_energy_eV_per_atom": -0.08, "energy_above_hull_meV_per_atom": 6, "cohesive_energy_eV_per_atom": 2.04, "band_gap_eV": 0.0, "states_at_fermi_level_per_eV_per_atom": 0.37, "unenhanced_sommerfeld_coefficient_mJ_per_K2_per_mol_of_atoms": 0.88, "density_g_per_cm3": 3.15, "volume_Å3_per_atom": 21.84, "magnetic_order": "none", "dimensions_of_bonding": 3, "is_polar": false, "nearest_neighbours_Å": {"Mg–Al": 3.08, "Mg–Mg": 3.08, "Mg–In": 3.14}, "neighbours": {"Mg1, Mg3 and Mg4": "4 In at 3.14 to 3.15 Å and 8 Mg at 3.14 to 3.17 Å [cuboctahedron]", "Mg2": "8 Mg at 3.08 Å and 4 Al at 3.14 Å [cuboctahedron]", "Mg5": "8 Mg (2 at 3.08, 4 at 3.14 and 2 at 3.17 Å), 2 Al at 3.08 Å and 2 In at 3.17 Å [cuboctahedron]", "In1 and In2": "12 Mg at 3.14 to 3.17 Å [cuboctahedron]", "Al": "12 Mg (8 at 3.08 and 4 at 3.14 Å) [cuboctahedron]"}, "lowest_mixture_of_other_formulas": [{"formula": "Mg3In", "space_group": "Pm-3m", "share_of_atoms": 0.75, "formation_energy_eV_per_atom": -0.111, "structure_is_from": "the Materials Project"}, {"formula": "Mg3Al2", "space_group": "P4_132", "share_of_atoms": 0.156, "formation_energy_eV_per_atom": -0.018, "structure_is_from": "OQMD"}, {"formula": "Mg", "share_of_atoms": 0.094}], "energy_above_that_mixture_meV_per_atom": 6}, "structure": {"cell": {"a": 4.438, "c": 17.745}, "sites": [["Mg", "1a", 0, 0, 0], ["Mg", "1b", 0, 0, 0.5], ["Mg", "2g", 0, 0, 0.2527], ["Mg", "4i", 0, 0.5, 0.1262], ["Mg", "4i", 0, 0.5, 0.3799], ["In", "1c", 0.5, 0.5, 0], ["In", "2h", 0.5, 0.5, 0.2526], ["Al", "1d", 0.5, 0.5, 0.5]], "relaxed_in": "r²SCAN", "before_relaxation": {"source": "a calculated one from the Alexandria database", "space_group": "P4/mmm", "cell": {"a": 4.431, "c": 18.181}, "sites": [["Mg", "1a", 0, 0, 0], ["Mg", "1b", 0, 0, 0.5], ["Mg", "2g", 0, 0, 0.2537], ["Mg", "4i", 0, 0.5, 0.1269], ["Mg", "4i", 0, 0.5, 0.3806], ["In", "1c", 0.5, 0.5, 0], ["In", "2h", 0.5, 0.5, 0.2533], ["Al", "1d", 0.5, 0.5, 0.5]]}}, "notes_on_the_results": {"notes": ["The relaxed crystal is itself among the listed phases, one from Alexandria.", "No moments survive from a start with parallel spins."]}, "run_times": {"relaxation_and_ground_state": ["The learned potential PET-MAD, first guess at the structure, which DFT may not use (16 atoms): 10 s on 4 vCPUs (AMD EPYC).", "r²SCAN single point, 3 runs (16 atoms): from 10 s (98 k-points, light settings) to 19 s (98 k-points, spin-polarised, light settings) on 4 vCPUs (AMD EPYC), summing to 46 s.", "r²SCAN relaxation, 3 runs (16 atoms): from 9 s (144 k-points, 2 steps) to 29 s (676 k-points, 5 steps) on 16 vCPUs (AMD EPYC), summing to 49 s.", "r²SCAN single point with band energies (16 atoms, 243 k-points, bands at 100 k-points): 15 s on 16 vCPUs (AMD EPYC).", "Together these used 21 vCPU-minutes."]}}